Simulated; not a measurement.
{"step": "CH3NH2* → CH3NH* + H*", "face": "RhAl(110)", "about": "Part of a network of reactions for the thermal atomic layer deposition of RhAl on itself. The slab was cut from the crystal at rev-vdW-DF2's lattice (a = 2.990 Å), and is 6.4 Å thick, with its lowest 50% of atoms held and Al and Rh outermost. In rev-vdW-DF2 it had the lowest surface energy of 8 endings of 5 low-index faces that aren't polar, each in its smallest cell, at chemical potentials midway between those of the film's equilibria with its two neighbouring solids. In rev-vdW-DF2's tests of this slab with Cl, CO and an adatom, a finer k-mesh than the energies' moved an energy of adsorption by up to 0.04 eV (2.3%), a wider cell (where the site was the same) by 0.009 eV (0.5%), and more held layers by 0.06 eV (3.7%), where the percentages are of those energies' mean size.", "method": "Plane-wave PAW DFT in our DFT code. rev-vdW-DF2 made the structures and vibrations, from starts that learned potentials proposed, and r²SCAN+rVV10, optB88-vdW and RPBE are single points on those structures. optB88-vdW is close kin to rev-vdW-DF2, so their agreement shows little, and RPBE has no dispersion, so it binds large fragments too weakly. A star marks what is adsorbed. Each fragment is alone in its cell on a clean face, where a film that grows is crowded and rough. Energies are electronic, with no zero-point energy unless they say so. The slab is Al32Rh32, with its lowest 32 atoms held, in a cell of 1.01 nm² by 22.5 Å, with a dipole correction. Its k-mesh is 2×2 shifted for structures and 3×3 for energies, which are extrapolated from a Gaussian smearing of 0.2 eV. Each energy had a search for lower electronic states. rev-vdW-DF2's also tested for a magnet, and the other methods have spin only where it found one. Wavenumbers are with the slab held still, so by the reduced mass the stretch of a bond to one of its atoms is too low, by up to about half where that atom is much the lighter. Reactants and products are each at their lowest found, and apart, from runs that aren't among those timed here. Free molecules and solids were relaxed in rev-vdW-DF2 too, in cells and meshes of their own, and each method has one cutoff for them and the slab. Atoms count as bonded within 1.22 times the sum of their covalent radii plus 0.1 Å, and hollows of different stacking aren't told apart.", "search": "The learned potential PET-MAD began 18 scans and 40 guesses with the bonds half made, and refined the lowest, which it also tried at 24 other places. Another learned potential climbed from 32 copies of the lowest tops. DFT tried 4 of the lowest paths, and a lower one may exist. Moves between sites and conformers are taken to be faster than the step. One calculator jumped between all these structures, which is the likely cause of any warning on its trajectory's energy.", "known_errors": ["Against 15 barriers of small molecules on Ru, Rh, Ir and NiAl, derived from measurements (three are those of functionals that match molecular beams, one of them RPBE), the mean absolute error was 0.41 eV (46% of the mean size) in rev-vdW-DF2, 0.50 (55%) in r²SCAN+rVV10, 0.35 (39%) in optB88-vdW and 0.16 (18%) in RPBE. On average rev-vdW-DF2 put the 7 from the gas 0.56 eV (77%) too low, the 5 splittings on the surface 0.29 eV (31%) too low and the 3 recombinations 0.28 eV (22%) too high. In rev-vdW-DF2, 29 differences between them of over 0.2 eV (0.87 on average) were 58% off, and 86% had the right sign. So rev-vdW-DF2 missed our pass mark (0.2 eV and 25%, with differences under 50% off and 85% right in sign). RPBE met it. Trends between faces are barely tested. No measured case had a halogen, a precursor or a large ligand, or was on Mo or a silicide.", "A random 162 steps were searched again on PET-MAD alone, about three times as hard and from another seed. In rev-vdW-DF2 its top was over 0.1 eV lower (about 14% of a typical barrier) in 24, and that much higher in 11. Only 10 of the lower ones were converged saddles that lead to the products, and those were at most 0.5 eV lower.", "As a test of the program alone, VASP made r²SCAN+rVV10 single points on the same structures for 1099 steps of smaller fragments without spin. Its barriers differed from our DFT code's by a mean 0.004 eV (0.6% of their mean size), and by at most 0.03."], "outcome": "The top is a saddle that was converged on DFT's forces, with a negative curvature along its mode. DFT relaxations from its two sides gave the structures before and after it. Those could stop at 0.05 eV/Å, so either may be a shelf and no true minimum.", "top_above_the_reactants_eV": {"rev-vdW-DF2": 1.09, "r²SCAN+rVV10": 1.16, "optB88-vdW": 1.1, "RPBE": 1.19, "range": "0.10 eV, 9% of their mean size (0.07 eV without RPBE)"}, "top_above_the_free_molecule_eV": {"rev-vdW-DF2": 0.02, "r²SCAN+rVV10": 0.01, "optB88-vdW": -0.01, "RPBE": 0.7, "range": "0.71 eV, 384% of their mean size (0.03 eV without RPBE)", "signs": "too near zero to tell"}, "reaction_energy_eV": {"rev-vdW-DF2": -0.06, "r²SCAN+rVV10": -0.17, "optB88-vdW": -0.01, "RPBE": 0.19, "range": "0.36 eV, 335% of their mean size (0.16 eV without RPBE)", "signs": "differ, but only by RPBE's"}, "rates": {"about": "By transition-state theory, at kT/h over the highest in free energy of the top and the two sides, with no tunnelling, diffusion or count of equivalent paths. Where two fragments meet, a constant is per site, and is to be multiplied by both coverages. The adsorbate's atoms vibrate harmonically on a rigid slab, with imaginary modes and those under 50 cm⁻¹ raised to that, which understates the entropy of what is loosely bound.", "°C": [200, 300, 400], "forward": {"rev-vdW-DF2_zero_point_change_to_the_top_eV": -0.25, "rev-vdW-DF2_prefactor_over_the_top_at_300_°C_per_s": "3.8e+12", "log10_rate_constant_per_s": {"rev-vdW-DF2": [3.5, 5.2, 6.3], "r²SCAN+rVV10": [2.8, 4.5, 5.8], "optB88-vdW": [3.4, 5.1, 6.2], "RPBE": [2.5, 4.3, 5.6], "range": [1.0, 0.9, 0.7], "range_without_RPBE": [0.7, 0.7, 0.5]}}, "backward": {"rev-vdW-DF2_zero_point_change_to_the_top_eV": -0.06, "rev-vdW-DF2_prefactor_over_the_top_at_300_°C_per_s": "2.8e+13", "log10_rate_constant_per_s": {"rev-vdW-DF2": [1.7, 3.8, 5.3], "r²SCAN+rVV10": [-0.1, 2.3, 4.0], "optB88-vdW": [2.2, 4.2, 5.6], "RPBE": [3.3, 5.1, 6.4], "range": [3.4, 2.8, 2.4], "range_without_RPBE": [2.3, 1.9, 1.6]}}, "from_the_gas": {"about": "Of an ideal gas that is trapped at every collision, and then either leaves or takes this step, on 15 sites a nm².", "collisions_per_site_and_s_at_10_Pa": [14000.0, 13000.0, 12000.0], "log10_chance_per_collision": {"rev-vdW-DF2": [-2.5, -2.6, -2.6], "r²SCAN+rVV10": [-2.4, -2.5, -2.6], "optB88-vdW": [-2.2, -2.4, -2.5], "RPBE": [-9.7, -8.6, -7.7], "range": [7.5, 6.2, 5.2], "range_without_RPBE": [0.3, 0.2, 0.1]}}}, "in_rev-vdW-DF2": {"apart": {"CH3NH2*": "N to 1 Al", "CH3NH*": "N to 1 Al and 1 Rh", "H*": "H to 1 Al and 2 Rh"}, "along_the_path": {"before": {"eV_against_the_top_on_the_structures_mesh": -1.05, "parting_N5–H6_Å": 1.03, "bonded": "N to 1 Al"}, "top": {"eV_against_the_top_on_the_structures_mesh": 0.0, "parting_N5–H6_Å": 1.66, "bonded": "N to 1 Al; H to 1 Rh"}, "after": {"eV_against_the_top_on_the_structures_mesh": -1.01, "parting_N5–H6_Å": 3.22, "bonded": "N to 1 Al and 1 Rh; H to 1 Rh"}}, "at_the_top": {"bonds_to_the_slab_Å": {"N5–Al(s)": [1.91], "H6–Rh(s)": [1.73]}, "own_bonds_Å": {"C1–H2": 1.1, "C1–H3": 1.11, "C1–H4": 1.1, "C1–N5": 1.46, "N5–H7": 1.02}, "bader_charge_e": -0.52, "bader_charges_e": {"C1": 0.34, "H2": 0.01, "H3": 0.01, "H4": 0.01, "N5": -1.24, "H6": 0.01, "H7": 0.35}, "work_function_eV": {"clean": 5.05, "with_it": 4.54}, "d_band_centre_of_the_bonded_atoms_when_clean_eV": -1.61, "largest_move_of_a_slab_atom_Å": 0.26, "wavenumbers_cm-1": "566i 68 90 158 217 339 441 521 697 1010 1031 1071 1087 1294 1390 1409 1442 2865 2928 2969 3383", "structure_Å": "C1 0.00 0.00 3.03; H2 -0.04 0.71 3.87; H3 -0.95 0.07 2.47; H4 0.05 -1.02 3.45; N5 1.10 0.29 2.13; H6 0.81 1.71 1.32; H7 1.99 0.44 2.62; Al(s) 1.14 -0.08 0.26; Rh(s) 0.26 2.40 -0.16"}}, "notes": ["No barrier was sought between the gas and its adsorbed state."], "run_times": ["a search for a fragment's poses with the learned potential PET-MAD (71 atoms): 106 s on 16 vCPUs (AMD EPYC).", "a search for a step's saddles with the learned potential PET-MAD (71 atoms): 840 s on 16 vCPUs (AMD EPYC).", "rev-vdW-DF2 search for a saddle and its ends in our DFT code, with the learned potential PET-MAD choosing the steps, 2 runs (71 atoms): 305 to 536 s each on 16 vCPUs (AMD EPYC).", "rev-vdW-DF2 relaxation of a slab in our DFT code (64 atoms): 21 s on 16 vCPUs (AMD EPYC).", "rev-vdW-DF2 single point on a slab in our DFT code, with a search for lower electronic states, 3 runs (64 to 71 atoms): 12 to 148 s each on 16 vCPUs (AMD EPYC).", "r²SCAN+rVV10 single point on a slab in our DFT code, with a search for lower electronic states, 2 runs (64 to 71 atoms): 55 to 101 s each on 16 vCPUs (AMD EPYC).", "optB88-vdW single point on a slab in our DFT code, with a search for lower electronic states, 2 runs (64 to 71 atoms): 19 to 35 s each on 16 vCPUs (AMD EPYC).", "RPBE single point on a slab in our DFT code, with a search for lower electronic states, 2 runs (64 to 71 atoms): 16 to 23 s each on 16 vCPUs (AMD EPYC).", "searches for saddles and their ends with a learned potential, and not DFT (71 atoms): 19 s on one shared H100.", "rev-vdW-DF2 force constants of an adsorbate by finite differences in our DFT code, 2 runs (71 atoms): 223 to 243 s each on 16 vCPUs (AMD EPYC, Intel Xeon)."]}